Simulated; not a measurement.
{"formula": "Ti5VC6", "space_group": "C2/m", "property": "Bader charges", "method": {"name": "r²SCAN, with Bader's analysis of the density", "program": "our DFT code", "known_error": "In our tests on over 100 crystals, our DFT code's and VASP's mean charges of an element differed by 0.01 e in the median, and by about 0.3 e at most, in perchlorates, where our DFT code's match a calculation with all the electrons."}, "notes": ["A Bader charge is not an oxidation state: in a salt it's usually smaller, and in an alloy it also counts how the atoms share the space.", "Our own script averages the atoms' charges, and gives any maximum of the density on a bond between two like atoms of a non-metal or metalloid to those atoms.", "Electrons between the atoms, as in an electride, count as an atom's unless the density has a maximum there."], "values": {"mean_charges_e": {"Ti": 1.78, "V": 1.66, "C": -1.76}, "mean_basin_volumes_Å3": {"Ti": 7.7, "V": 7.8, "C": 12.1}}, "structure": {"cell": {"a": 5.259, "b": 9.108, "c": 5.26, "beta": 109.47}, "sites": [["Ti", "2a", 0, 0, 0], ["Ti", "4g", 0, 0.333, 0], ["Ti", "4h", 0, 0.1665, 0.5], ["V", "2d", 0, 0.5, 0.5], ["C", "4i", 0.2537, 0, 0.7474], ["C", "8j", 0.2466, 0.3356, 0.7465]], "relaxed_in": "r²SCAN", "starting_structure": "a calculated one from the Alexandria database"}, "ground_state": {"method": "r²SCAN", "program": "our DFT code", "energy_above_hull_meV_per_atom": 6, "magnetic_order": "none"}, "run_times": {"this_property": ["Our DFT code, r²SCAN single point with Bader charges (12 atoms, 768 k-points): 12 s on 16 vCPUs (AMD EPYC)."]}}